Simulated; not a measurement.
{"formula": "Y", "space_group": "R-3m", "property": "relaxed structure and formation energy", "method": {"name": "r²SCAN", "program": "dft", "known_error": "On elements in our tests, it missed measured volumes by 1.5% on average. Its competing phases and elements may have used any of our builds. Put on one zero, their energies agreed within 0.13 meV per atom in nine of ten, but about one magnetic run in fifty ended in another state."}, "notes": ["A learned potential took the relaxation's first steps, and DFT finished it. No distortion of lower symmetry was looked for, except any that an order of spins or orbitals brings, so the crystal may be unstable against one.", "The hull is built from a list of measured and predicted phases of these elements, in the same method. Most of those were relaxed by a learned potential and then loosely by DFT, which in a few left the potential's cell as it was.", "In our tests the cohesive energies of 22 transition metals missed by 0.4 eV per atom on average, and a compound carries its elements' errors in proportion.", "The states at the Fermi level are averaged over about 0.1 eV.", "A label such as Y1 counts that element's sites, in the structure's order.", "r²SCAN can give a metal moments that are too large, or that the real one lacks, and can choose the wrong order."], "structure": {"cell": {"a": 3.622, "c": 35.426}, "sites": [["Y", "6c", 0, 0, 0.1252], ["Y", "6c", 0, 0, 0.2912]], "relaxed_in": "r²SCAN", "before_relaxation": {"source": "a calculated one from the Alexandria database", "space_group": "R-3m", "cell": {"a": 3.604, "c": 34.489}, "sites": [["Y", "6c", 0, 0, 0.1254], ["Y", "6c", 0, 0, 0.2913]]}}, "values": {"formation_energy_eV_per_atom": 0.017, "energy_above_hull_meV_per_atom": 17, "cohesive_energy_eV_per_atom": 4.1, "band_gap_eV": 0.0, "states_at_fermi_level_per_eV_per_atom": 1.19, "unenhanced_sommerfeld_coefficient_mJ_per_K2_per_mol_of_atoms": 2.8, "density_g_per_cm3": 4.4, "volume_Å3_per_atom": 33.54, "magnetic_order": "antiferromagnetic", "kind_of_order_is_decided_in_this_method": true, "net_moment_μB_per_formula_unit": 0.0, "dimensions_of_bonding": 3, "is_polar": false, "nearest_neighbours_Å": {"Y–Y": 3.61}, "neighbours": {"Y1": "12 Y (6 at 3.61 and 6 at 3.62 Å) [anticuboctahedron]", "Y2": "12 Y (3 at 3.61, 6 at 3.62 and 3 at 3.64 Å) [cuboctahedron]"}}, "measured": ["Measured on Y (P63/mmc): Sommerfeld coefficient 8.37 mJ/(K²·mol of atoms).", "Measured on Y (α, P63/mmc): Sommerfeld coefficient 7.878 mJ/(K²·mol of atoms).", "Measured on Y (P63/mmc): Sommerfeld coefficient 8.2 mJ/(K²·mol of atoms).", "Measured on Y (α, P63/mmc): band gap 0 eV (a metal, no gap).", "Measured on Y (phase not stated): band gap 0 eV (metallic, no gap).", "Measured on Y (hexagonal, P63/mmc): cohesive energy 4.37 eV per atom.", "Measured on Y (P63/mmc): cohesive energy 424.7 kJ/mol, or 4.402 eV per atom (sublimation enthalpy at 298 K).", "Measured on Y (P63/mmc): cohesive energy 422 kJ/mol (sublimation enthalpy).", "Measured on Y (P63/mmc): density 4.47 g/cm³.", "Measured on Y (hcp, P63/mmc): density 4.469 g/cm³ (300 K).", "Measured on Y (α, P63/mmc): density 4.5 g/cm³ (300 K).", "Measured on Y (P63/mmc): volume 33.01 Å³/atom (diffraction)."], "notes_on_the_results": {"notes": ["The formation energy is relative to hcp Y (ferromagnetic in r²SCAN, unlike the real metal; the moments lower that metal by about 40 meV per Y atom).", "Another structure of this formula, a measured one (COD 9010984) in space group P6_3/mmc, lies 17 meV per atom below the crystal. That structure has a formation energy of 0.000 eV per atom and 33.7 Å³ per atom, and is listed with 2 atoms in its primitive cell. On its own mesh of k-points, that structure's gap is zero in r²SCAN."]}, "run_times": {"relaxation_and_ground_state": ["The learned potential PET-MAD, first guess at the structure, which DFT may not use (4 atoms): 12 s on 4 vCPUs (AMD EPYC).", "r²SCAN single point, 9 runs: from 6 s (4 atoms, 256 k-points, light settings) to 1.9 min (4 atoms, 256 k-points, spin-polarised, light settings) on 4 vCPUs (Intel Xeon), summing to 4.8 min.", "r²SCAN single point, 4 runs (spin-polarised): from 14 s (8 atoms, 150 k-points, light settings) to 40 s (16 atoms, 100 k-points, light settings) on 16 vCPUs (Intel Xeon), summing to 87 s.", "r²SCAN relaxation, 3 runs (spin-polarised): from 11 s (8 atoms, 196 k-points, 6 steps) to 28 s (4 atoms, 1,682 k-points, 3 steps) on 16 vCPUs (Intel Xeon), summing to 53 s.", "r²SCAN single point with band energies (8 atoms, 841 k-points, bands at 103 k-points, spin-polarised): 33 s on 16 vCPUs (Intel Xeon).", "Together these used 66 vCPU-minutes."]}}